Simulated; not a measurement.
{"formula": "Y2MgNi4Sn3", "space_group": "P-4m2", "property": "relaxed structure and formation energy", "method": {"name": "r²SCAN", "program": "dft", "known_error": "On alloys and other crystals with few anions or none in our tests, it missed measured formation enthalpies by 0.05 eV per atom and volumes by 1.5% on average. Its competing phases and elements may have used any of our builds. Put on one zero, their energies agreed within 0.13 meV per atom in nine of ten, but about one magnetic run in fifty ended in another state."}, "notes": ["A learned potential took the relaxation's first steps, and DFT finished it. No distortion of lower symmetry was looked for, except any that an order of spins or orbitals brings, so the crystal may be unstable against one.", "The values with spin–orbit coupling rest on a further run, with no atom moved. All the others leave it out.", "The hull is built from a list of measured and predicted phases of these elements, in the same method. Most of those were relaxed by a learned potential and then loosely by DFT, which in a few left the potential's cell as it was.", "In our tests the cohesive energies of 22 transition metals missed by 0.4 eV per atom on average, and a compound carries its elements' errors in proportion.", "The states at the Fermi level are averaged over about 0.1 eV.", "A label such as Ni1 counts that element's sites, in the structure's order.", "Our list of phases has no other structure of this formula, so none was compared.", "r²SCAN puts grey tin, the reference for Sn, about 0.1 eV per atom too far below white tin, the metal (against the real difference in Mehl et al., arXiv:2010.07168). So a metal's formation energy can be about 0.1 eV too high for each Sn atom, as our fit to measured intermetallics also finds, with a wide scatter. That changes its energy above the hull only where elemental Sn is a competing phase."], "values": {"formation_energy_eV_per_atom": -0.459, "energy_above_hull_meV_per_atom": 65, "cohesive_energy_eV_per_atom": 4.29, "band_gap_eV": 0.0, "states_at_fermi_level_per_eV_per_atom": 0.63, "unenhanced_sommerfeld_coefficient_mJ_per_K2_per_mol_of_atoms": 1.49, "density_g_per_cm3": 6.99, "volume_Å3_per_atom": 18.84, "magnetic_order": "none", "formation_energy_with_spin_orbit_eV_per_atom": -0.459, "band_gap_with_spin_orbit_eV": 0.0, "states_at_fermi_level_with_spin_orbit_per_eV_per_atom": 0.63, "dimensions_of_bonding": 3, "is_polar": false, "nearest_neighbours_Å": {"Ni–Sn": 2.43, "Mg–Ni": 2.54, "Y–Ni": 3.24}, "neighbours": {"Y": "8 Ni (4 at 3.24 and 4 at 3.31 Å), 6 Sn (4 at 3.24 and 2 at 3.43 Å) and 2 Mg at 3.43 Å [1 more Sn at 3.73 Å]", "Mg": "4 Ni at 2.54 Å, 4 Sn at 3.04 Å and 4 Y at 3.43 Å [distorted cuboctahedron]", "Ni1 and Ni2": "4 Sn at 2.52 Å, 4 Ni at 3.04 Å and 4 Y at 3.24 Å", "Ni3": "3 Sn (1 at 2.43 and 2 at 2.54 Å), 2 Mg at 2.54 Å and 4 Y at 3.31 Å", "Sn1": "4 Ni at 2.54 Å, 4 Mg at 3.04 Å and 4 Y at 3.43 Å [distorted cuboctahedron]", "Sn2": "5 Ni (1 at 2.43 and 4 at 2.52 Å) and 4 Y at 3.24 Å [1 more Y at 3.73 Å]"}, "lowest_mixture_of_other_formulas": [{"formula": "YNiSn", "space_group": "Pnma", "share_of_atoms": 0.562, "formation_energy_eV_per_atom": -0.708, "structure_is_from": "the Materials Project"}, {"formula": "Mg2Ni3Sn2", "space_group": "R3m", "share_of_atoms": 0.35, "formation_energy_eV_per_atom": -0.277, "structure_is_from": "OQMD"}, {"formula": "YNi5Sn", "space_group": "P6_3/mmc", "share_of_atoms": 0.087, "formation_energy_eV_per_atom": -0.329, "structure_is_by_analogy": true}], "energy_above_that_mixture_meV_per_atom": 65}, "structure": {"cell": {"a": 4.302, "c": 10.18}, "sites": [["Y", "2g", 0, 0.5, 0.2619], ["Mg", "1a", 0, 0, 0], ["Ni", "1c", 0.5, 0.5, 0.5], ["Ni", "1d", 0, 0, 0.5], ["Ni", "2g", 0, 0.5, 0.8673], ["Sn", "1b", 0.5, 0.5, 0], ["Sn", "2g", 0, 0.5, 0.6281]], "relaxed_in": "r²SCAN", "before_relaxation": {"source": "a calculated one from the Alexandria database", "space_group": "P-4m2", "cell": {"a": 4.313, "c": 10.364}, "sites": [["Y", "2g", 0, 0.5, 0.2612], ["Mg", "1a", 0, 0, 0], ["Ni", "1c", 0.5, 0.5, 0.5], ["Ni", "1d", 0, 0, 0.5], ["Ni", "2g", 0, 0.5, 0.866], ["Sn", "1b", 0.5, 0.5, 0], ["Sn", "2g", 0, 0.5, 0.6288]]}}, "notes_on_the_results": {"notes": ["The formation energy is relative to hcp Y (ferromagnetic in r²SCAN, unlike the real metal; the moments lower that metal by about 40 meV per Y atom), hcp Mg, ferromagnetic fcc Ni and grey Sn.", "No lower state came from starting with parallel or opposed spins."]}, "run_times": {"relaxation_and_ground_state": ["The learned potential PET-OMat, first guess at the structure, which DFT may not use (10 atoms): 11 s on 4 vCPUs (AMD EPYC).", "r²SCAN single point, 9 runs (10 atoms): from 10 s (192 k-points, light settings) to 36 s (192 k-points, spin-polarised, light settings) on 4 vCPUs (AMD EPYC), summing to 3.0 min.", "r²SCAN single point, 3 runs (20 atoms, spin-polarised, light settings): from 19 s (98 k-points) to 47 s (128 k-points) on 16 vCPUs (AMD EPYC), summing to 88 s.", "r²SCAN relaxation (10 atoms, 196 k-points, 5 steps): 28 s on 4 vCPUs (AMD EPYC).", "r²SCAN single point with band energies (10 atoms, 256 k-points, bands at 126 k-points): 12 s on 16 vCPUs (AMD EPYC).", "r²SCAN single point with density of states (10 atoms, 147 k-points, 1,176-point k-mesh for the density of states): 31 s on 4 vCPUs (AMD EPYC).", "r²SCAN+SOC single point with density of states (10 atoms, 147 k-points, 1,176-point k-mesh for the density of states): 30 s on 16 vCPUs (AMD EPYC).", "Together these used 52 vCPU-minutes."]}}